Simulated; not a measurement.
{"material": "amorphous Sb₅₃Te₂₆Se₂₁", "family": "infrared chalcogenide glasses", "design": {"base": "Sb", "second": "Te", "second_percent": 26, "third": "Se", "third_percent": 21, "fourth": null, "fourth_percent": 0}, "nominal_atomic_percent": {"Sb": 53.0, "Se": 21.0, "Te": 26.0}, "method": "One cell of this glass, which learned potentials quenched from the melt and DFT then relaxed. One cell's values scatter about the glass's. The melts were cooled under a load, which was chosen to bring six trial glasses near their measured densities. So fast a quench leaves more disorder than a real glass has, and the composition may really crystallise or unmix. VASP then calculated the cells in r²SCAN+rVV10 at one k-point, without spin. A cell counts as relaxed if no force is over 0.15 eV/Å. A learned potential proposes how the ions follow a strain or a field, and directions in which it slides are pinned. That can leave one cell's modulus a fifth too high. The moduli are Voigt's averages, an upper bound. Neighbours are counted within 0.4 Å of the sum of their covalent radii but not across four-membered rings, and their means are over the atoms. The mean bond length averages each kind of bond's median. The formation energy is from the elements' crystals and molecules, whose runs had their own cutoff and k-meshes, with no correction. The electrons' responses are plain r²SCAN's. The spectrum is of independent electrons on a finer mesh, with the empty bands raised by HSE06's shift. Tauc's line is fitted where α is 100,000 to 400,000 per cm. The index is at 1550 nm, from that spectrum alone. The index leaves out the defects' absorption, below the Tauc gap or under 0.25 eV in r²SCAN. A nearly gapless cell's index can be a fifth from the others'.", "check_against_measurements": {"summary": "Against measurements on chalcogenide films and glasses, this method's mean error, and its root-mean-square error in a change, were: density 3% low and 4% (32 cases, and 1 with no value); Young's modulus 14% low and 20% (32 cases); index 7% high and 11% (18 cases); dielectric constant κ 4% high and 24% (8 cases, and 2 with no value); Tauc gap 22% low and 29% (27 cases). Over amorphous materials of all sorts, they were 1% high and 2% for 50 bond lengths, and 1% high and 13% for 53 coordination numbers. Between like materials the Tauc gap did no better than predicting no change. There were too few cases to judge dielectric constant κ. No formation energy or thermal conductivity was compared.", "properties": {"density": {"bar": "met", "least_change_taken_as_resolved": "10%"}, "Young's modulus": {"bar": "missed, with an error in a change of 20%, against a bar of 13% and 44% for predicting no change", "least_change_taken_as_resolved": "22%"}, "refractive index": {"bar": "missed, with an error in a change of 11%, against a bar of 3.5% and 22% for predicting no change", "least_change_taken_as_resolved": "13%"}, "mean bond length": {"bar": "missed, with an error in a change of 2.7% among films, against a bar of 2% and 22% for predicting no change", "least_change_taken_as_resolved": "4%"}, "mean coordination number": {"bar": "missed, with an error in a change of 13% (15% among films), against a bar of 10% and 69% for predicting no change", "least_change_taken_as_resolved": "17%"}}, "failed": {"Tauc gap, between like materials": "an error in a change of 29%, against a bar of 9% and 24% for predicting no change"}}, "atoms_in_the_cell": {"Sb": 54, "Se": 21, "Te": 26}, "density_g_per_cm3": 5.803, "youngs_modulus_gpa": 23.832, "mean_coordination": 2.772, "mean_bond_length_angstrom": 2.839, "formation_energy_ev_per_atom": -0.031, "bulk_modulus_gpa": 20.313, "shear_modulus_gpa": 9.135, "failures": [], "structure_from_the_learned_potential": {"cubic_cell_side_angstrom": 14.647, "positions_angstrom": {"Sb": [[12.616, 13.144, 8.995], [4.468, 3.072, 3.042], [9.623, 10.878, 14.29], [2.908, 11.158, 9.809], [4.834, 1.683, 5.611], [11.932, 0.969, 5.154], [6.111, 10.162, 0.358], [0.742, 8.92, 10.179], [14.085, 10.332, 12.339], [13.103, 3.252, 11.47], [8.801, 13.667, 12.599], [14.264, 14.451, 3.102], [12.307, 11.774, 0.127], [8.925, 2.971, 6.344], [12.255, 9.697, 2.404], [0.891, 8.848, 14.619], [7.612, 4.484, 0.746], [5.541, 12.832, 10.104], [0.964, 6.153, 3.04], [7.906, 7.094, 4.122], [10.629, 8.353, 13.322], [13.461, 5.774, 7.236], [8.069, 7.644, 12.206], [5.884, 1.816, 12.02], [11.727, 13.645, 12.393], [11.797, 9.196, 8.282], [7.138, 8.896, 7.648], [11.625, 13.946, 1.895], [5.718, 13.746, 4.653], [11.651, 2.859, 7.321], [9.515, 2.134, 0.484], [2.064, 13.928, 8.19], [9.945, 6.399, 1.004], [11.52, 5.212, 3.295], [2.849, 5.384, 14.259], [4.391, 9.088, 11.313], [13.375, 5.757, 13.013], [3.435, 9.979, 7.078], [7.879, 11.237, 3.576], [6.27, 5.43, 8.954], [14.193, 12.154, 4.902], [0.262, 4.274, 0.416], [2.807, 0.732, 0.172], [8.198, 14.041, 9.499], [3.046, 11.636, 2.157], [8.564, 4.835, 12.422], [0.679, 2.195, 13.071], [2.274, 5.001, 10.018], [1.75, 3.947, 6.341], [10.043, 4.752, 9.913], [8.916, 11.342, 9.099], [0.874, 8.501, 4.847], [1.502, 12.354, 12.248], [9.24, 0.102, 6.233]], "Se": [[8.995, 6.992, 9.197], [2.834, 3.301, 11.975], [0.15, 10.313, 2.787], [14.185, 4.145, 4.958], [13.698, 14.215, 6.837], [10.827, 11.952, 7.371], [10.029, 6.038, 5.305], [5.791, 11.064, 7.011], [2.837, 7.345, 1.549], [4.689, 7.864, 9.028], [8.619, 1.713, 12.472], [9.049, 9.581, 1.864], [10.697, 2.725, 3.149], [13.539, 7.484, 0.993], [7.918, 0.367, 3.947], [5.975, 5.037, 11.499], [4.047, 3.956, 8.436], [1.536, 7.112, 12.684], [11.091, 4.635, 14.083], [3.606, 10.699, 14.342], [6.148, 7.036, 6.033]], "Te": [[4.498, 0.481, 8.789], [6.177, 7.418, 14.441], [3.42, 5.313, 4.462], [0.08, 3.412, 9.047], [1.44, 6.856, 7.341], [0.488, 14.488, 10.674], [14.314, 10.524, 8.104], [2.612, 12.246, 5.477], [0.846, 13.197, 0.728], [12.335, 1.185, 14.037], [5.17, 13.81, 12.754], [12.773, 8.022, 5.303], [1.731, 2.198, 2.323], [5.432, 9.735, 3.159], [11.045, 10.521, 10.889], [7.904, 2.935, 8.994], [2.079, 1.079, 5.675], [4.921, 13.752, 1.902], [12.896, 7.068, 9.913], [11.054, 0.92, 9.424], [8.498, 14.063, 0.853], [6.832, 10.483, 11.602], [11.23, 12.021, 4.0], [5.266, 2.63, 0.007], [7.196, 4.234, 3.528], [9.073, 9.556, 5.513]]}}, "structure_relaxed_by_dft": {"cubic_cell_side_angstrom": 14.896, "positions_angstrom": {"Sb": [[12.882, 13.415, 9.267], [4.429, 3.629, 2.784], [9.892, 10.948, 14.705], [2.852, 11.234, 10.027], [5.104, 2.185, 5.212], [11.99, 0.842, 5.195], [6.325, 10.323, 0.368], [0.762, 9.126, 10.397], [14.355, 10.533, 12.596], [13.501, 3.346, 11.662], [8.96, 14.023, 13.24], [14.388, 14.805, 3.567], [12.594, 11.956, 0.191], [8.927, 2.758, 6.584], [12.541, 9.868, 2.771], [0.884, 9.088, 14.79], [7.908, 4.529, 0.742], [5.589, 13.043, 9.947], [0.774, 6.452, 2.949], [8.132, 7.155, 4.226], [10.878, 8.72, 13.149], [13.646, 5.792, 7.346], [8.182, 7.833, 12.354], [5.437, 2.199, 11.944], [11.974, 13.913, 12.958], [11.955, 9.233, 8.503], [7.05, 9.026, 7.605], [11.962, 14.099, 2.066], [5.449, 14.235, 4.825], [11.766, 2.907, 7.244], [9.691, 2.151, 0.332], [2.293, 14.672, 7.822], [10.316, 6.23, 1.089], [11.629, 4.968, 3.431], [2.804, 5.526, 14.515], [4.534, 9.219, 11.34], [13.647, 5.846, 13.21], [3.347, 10.122, 7.345], [8.291, 11.307, 3.465], [6.48, 5.503, 9.074], [14.265, 12.505, 5.327], [0.241, 4.325, 0.334], [3.063, 0.767, 0.19], [8.322, 14.087, 9.883], [3.158, 11.887, 1.947], [8.762, 5.014, 12.571], [0.543, 1.984, 13.39], [2.463, 5.008, 10.147], [1.812, 4.052, 6.454], [10.33, 5.129, 10.065], [8.992, 11.381, 9.301], [0.805, 8.713, 4.893], [1.565, 12.564, 12.652], [9.451, 14.827, 7.169]], "Se": [[8.992, 7.167, 9.301], [2.876, 3.259, 12.066], [0.094, 10.732, 3.058], [14.41, 4.166, 5.233], [13.954, 14.541, 7.168], [11.02, 12.128, 7.696], [10.186, 5.975, 5.402], [5.701, 11.155, 6.858], [2.866, 7.324, 1.597], [4.731, 7.996, 9.034], [8.762, 1.69, 12.762], [9.46, 9.416, 1.863], [10.755, 2.505, 3.381], [13.823, 7.732, 1.034], [8.023, 14.022, 4.911], [6.169, 5.254, 11.664], [4.173, 3.974, 8.548], [1.569, 7.342, 12.937], [11.42, 4.646, 14.193], [3.819, 10.736, 14.595], [6.253, 7.06, 6.02]], "Te": [[5.063, 0.274, 8.018], [6.529, 7.579, 14.744], [3.274, 5.542, 4.544], [0.106, 3.524, 9.241], [1.32, 6.983, 7.413], [0.439, 14.596, 11.112], [14.413, 10.653, 8.353], [2.356, 12.514, 5.898], [0.991, 13.393, 0.577], [12.762, 1.2, 14.524], [4.779, 14.319, 12.37], [12.945, 8.138, 5.306], [1.798, 2.3, 2.143], [5.664, 9.94, 3.119], [11.198, 10.696, 11.073], [8.194, 3.106, 9.286], [2.327, 1.324, 5.309], [5.094, 13.999, 1.816], [12.981, 7.141, 10.122], [11.329, 1.094, 9.436], [8.625, 14.521, 1.184], [6.823, 10.827, 11.696], [11.318, 12.204, 4.113], [5.361, 2.69, 14.718], [7.313, 4.274, 3.518], [9.167, 9.677, 5.609]]}}, "run_times": ["melt and quench on a learned NEP in LAMMPS, and an anneal on PET-MAD-S 1.6, 6 runs (99 to 101 atoms): 640 to 1,276 s each on 4 vCPUs (AMD EPYC, Intel Xeon).", "r²SCAN+rVV10 relaxation in VASP, 6 runs (99 to 101 atoms): 903 to 3,785 s each on 16 vCPUs (AMD EPYC, Intel Xeon).", "r²SCAN response to a field in VASP, 3 runs (99 to 101 atoms): 4,067 to 4,392 s each on 16 vCPUs (AMD EPYC).", "r²SCAN+rVV10 force constants in VASP, 3 runs (99 to 101 atoms): 530 to 702 s each on 16 vCPUs (AMD EPYC, Intel Xeon).", "r²SCAN+rVV10 elastic constants in VASP, 6 runs (99 to 101 atoms): 932 to 2,011 s each on 16 vCPUs (AMD EPYC, Intel Xeon).", "HSE06 levels in VASP, 4 runs (99 to 101 atoms): 142 to 307 s each on 16 vCPUs (AMD EPYC, Intel Xeon).", "r²SCAN optical spectrum in VASP, 4 runs (99 to 101 atoms): 467 to 962 s each on 16 vCPUs (AMD EPYC, Intel Xeon).", "r²SCAN response to a field in VASP, with no result: 6,568 s on 16 vCPUs (AMD EPYC)."]}